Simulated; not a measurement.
{"material": "amorphous Sc₄₆Al₃₃La₂₁ oxide", "nominal_atomic_percent": {"Al": 13.2, "La": 8.4, "O": 60.0, "Sc": 18.4}, "how_its_cells_were_made": "The learned potential PET-MAD-S 1.6 cooled 6 melts of about 100 atoms (starting temperature 3600 to 3900 K) at 78 to 86 K/ps, with its pressure corrected to DFT's, to 45% of their starting temperature, and then to 300 K in a few ps. VASP, in r²SCAN+rVV10 without spin, then relaxed each glass's atoms and volume at 0 K. Springs kept the hot anions from pairing. So fast a quench leaves more disorder than a real glass has, and the composition may really crystallise or unmix.", "cells": 6, "density": {"method": "The volume that VASP's r²SCAN+rVV10 gave after the learned potential's quench.", "known_error": "It was 4% from the measured density (root mean square) in 45 oxide glasses and dense films.", "g_per_cm3": 4.31}, "thermal_conductivity": {"method": "Calculated by the harmonic theory of Allen and Feldman, in r²SCAN+rVV10 without spin, by our plane-wave PAW DFT code. That relaxed each cell's atoms again at its volume, to 0.003 eV/Å, and found its force constants by perturbation theory, at 500 eV and Γ. They were interpolated to 4×4×4 wavevectors, with the long-ranged forces of the Born charges. A mode's diffusivity sums its couplings to the others by the heat flux, and we gave that sum's delta function a Gaussian's standard deviation of 1.2 meV, which is four spacings of the lower half of the modes. The modes have Bose–Einstein statistics, and the structure is frozen at every temperature. Anharmonicity, the long free paths of sound waves, any electrons' heat and a film's interfaces are left out.", "known_error": "It usually reads low, and it failed its check on films. For about 55 bulk oxide glasses at room temperature, it gave a median 0.8 of the measured value, and 0.65 to 1.1 for eight in ten. About a quarter of those were measured as diffusivities, which we multiplied by our own heat capacities. For 19 oxide and nitride films the median was 0.8 too, but that range was 0.5 to 1.6, and it predicted the changes between one laboratory's films no better than assuming none. In–Zn and In–Ga–Zn oxides read 0.45 to 0.75, and no oxide of Hf or Zr could be checked. Other temperatures are nearly unchecked, and the cold values can be much lower still, as Si₃N₄'s was at 100 K.", "numerical_tests": "In tests on three to fourteen oxide cells each, other k-points, a higher cutoff or HSE06 moved the value at 300 K by under 2%. Twice the atoms moved Al₂O₃'s by 2%, and SiO₂'s by −1 ± 8%. VASP's force constants, with our own sum, agreed within 3% in two cells.", "at_300_k_w_per_m_k": 1.02, "its_standard_error_over_the_cells": 0.02, "by_cell_at_300_k_w_per_m_k": {"1": 1.05, "2": 0.958, "3": 1.09, "4": 1.06, "5": 0.955, "6": 1.01}, "thermal_diffusivity_at_300_k_mm2_per_s": 0.424, "by_temperature_w_per_m_k": {"100 K": 0.447, "150 K": 0.667, "200 K": 0.828, "250 K": 0.94, "300 K": 1.02, "400 K": 1.12, "500 K": 1.17, "600 K": 1.2}}, "minimum_thermal_conductivity": {"method": "Cahill and Pohl's formula, for comparison, with the speeds of sound from Voigt's averages of VASP's r²SCAN+rVV10 elastic constants. For those a learned potential proposed how the ions follow a strain.", "known_error": "For about 75 oxides and nitrides, the value at 300 K was a median 1.0 times the measured one, and 0.7 to 1.6 for eight in ten. Such cells' Young's moduli average about a fifth under the measured ones, so the speeds are probably a tenth low.", "longitudinal_and_transverse_speeds_km_per_s": [6.22, 3.25], "at_300_k_w_per_m_k": 1.1, "at_high_temperature_w_per_m_k": 1.3}, "thermodynamics": {"method": "Our harmonic sums over the same r²SCAN+rVV10 modes of our DFT code, at constant volume.", "known_error": "They weren't checked against measurements. They leave out anharmonicity, expansion, the glass transition and the configurational entropy.", "heat_capacity_j_per_g_k": {"100 K": 0.206, "150 K": 0.33, "200 K": 0.429, "250 K": 0.503, "300 K": 0.557, "400 K": 0.627, "500 K": 0.667, "600 K": 0.691}, "vibrational_entropy_at_300_k_j_per_k_and_mole_of_atoms": 18.0, "zero_point_energy_mev_per_atom": 72.2}, "vibrations": {"method": "Our sums over the same harmonic r²SCAN+rVV10 modes and Allen–Feldman diffusivities of our DFT code, with the cells pooled. A participation ratio is 1 where all atoms share a mode's energy equally.", "known_error": "They weren't checked against measurements. In four cells of various glasses, VASP's wavenumbers agreed within about 5 cm⁻¹ (root mean square). So small a cell describes the lowest band poorly, and overstates a localised mode's participation ratio.", "columns": ["per cent of the modes", "their mean diffusivity in mm²/s", "per cent of the conductivity at 300 K", "their mean participation ratio at Γ", "per cent of the infrared intensity at Γ, by the Born charges of every cell"], "by_wavenumber_per_cm": {"0 to 50": [1.1, 1.107, 4.0, 0.11, 0.2], "50 to 100": [5.5, 0.547, 9.5, 0.15, 1.2], "100 to 150": [7.4, 0.494, 11.4, 0.28, 2.5], "150 to 200": [7.9, 0.486, 11.6, 0.43, 3.2], "200 to 250": [8.3, 0.47, 11.3, 0.45, 5.3], "250 to 300": [8.7, 0.446, 10.7, 0.47, 6.7], "300 to 350": [8.7, 0.423, 9.7, 0.46, 10.1], "350 to 400": [8.5, 0.387, 8.1, 0.45, 12.5], "400 to 450": [8.1, 0.367, 6.8, 0.43, 13.2], "450 to 500": [6.9, 0.359, 5.2, 0.4, 11.1], "500 to 550": [5.6, 0.336, 3.7, 0.38, 7.2], "550 to 600": [4.7, 0.323, 2.7, 0.35, 5.9], "600 to 650": [4.3, 0.289, 2.0, 0.31, 4.4], "650 to 700": [3.7, 0.251, 1.3, 0.24, 3.7], "700 to 750": [3.3, 0.2, 0.8, 0.18, 4.0], "750 to 800": [3.1, 0.198, 0.7, 0.15, 3.8], "800 to 850": [2.3, 0.146, 0.3, 0.09, 2.6], "850 to 900": [1.4, 0.139, 0.2, 0.07, 2.0], "900 to 950": [0.1, 0.084, 0.0, 0.03, 0.2], "950 to 1000": [0.1, 0.051, 0.0, 0.02, 0.1]}}, "dielectric_response": {"method": "Perturbation theory in r²SCAN+rVV10 by our DFT code, on a shifted 2×2×2 mesh, with the ions' part from the harmonic modes at Γ. One soft mode can dominate that part in a cell, so these are medians over every cell.", "known_error": "These weren't themselves checked against measurements. In 356 oxide cells both constants were a median 2% above those of a method in VASP, whose static constant erred by about 25% against measured oxides. That one was 1.6 to 1.8 times too high for five of nine films with much La or Zr, and only 0.4 to 0.6 of the four highest measured constants, those of Nb₂O₅, SrTa₂O₆, LaLuO₃ and a bismuth borate.", "electronic_dielectric_constant": 3.83, "static_dielectric_constant": 17.9, "mean_born_charges_e": {"Al": 2.77, "La": 4.1, "O": -2.29, "Sc": 3.61}}, "run_times": ["r²SCAN+rVV10 relaxation, perturbation theory with a field and Allen–Feldman sums in our DFT code, 6 runs (100 atoms): 376 to 587 s each on 16 vCPUs (AMD EPYC)."]}